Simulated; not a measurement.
{"formula": "La4RuAl", "space_group": "C2/c", "property": "magnetic ground state among collinear orders", "method": {"name": "r²SCAN", "program": "dft", "known_error": "On metals with no moment on V to Ni or in an f shell in our tests, it told rightly whether a magnet has a net moment or is an antiferromagnet in 4 of 7, gave moments to 7 of 18 that have no magnetic order, and made weak magnets' moments several times too large. Its competing phases and elements may have used any of our builds. Put on one zero, their energies agreed within 0.13 meV per atom in nine of ten, but about one magnetic run in fifty ended in another state."}, "notes": ["The moments are spins alone, and a site's is that within a sphere whose radius is about 0.4 of its atom's shortest bond.", "A label such as La2 counts that element's sites, in the structure's order.", "The polarisation is averaged over about 0.1 eV."], "caution": "Some of these results are doubtful; see the notes after them.", "values": {"magnetic_order": "ferromagnetic", "kind_of_order_is_decided_in_this_method": false, "net_moment_μB_per_formula_unit": 0.5, "magnetisation_T": 0.032, "site_moments_μB": {"La2": 0.03, "Ru": 0.06}, "spin_polarisation_at_fermi_level_percent": 1, "list_of_orders": [{"order": "parallel spins", "energy_meV_per_magnetic_atom": 0}, {"order": "no moments", "energy_meV_per_magnetic_atom": 1.7}]}, "structure": {"cell": {"a": 9.05, "b": 13.113, "c": 6.428, "beta": 107.53}, "sites": [["La", "8f", 0.1156, 0.1613, 0.0377], ["La", "8f", 0.2023, 0.4144, 0.4048], ["Ru", "4e", 0, 0.9989, 0.25], ["Al", "4e", 0, 0.6221, 0.25]], "relaxed_in": "r²SCAN", "starting_structure": "a calculated one from the Alexandria database"}, "ground_state": {"method": "r²SCAN", "program": "dft", "energy_above_hull_meV_per_atom": 68}, "notes_on_the_results": {"notes": ["By their coarse meshes of k-points, the list's energies can be several meV off.", "The magnetic order is undecided, since the lowest states are too close to rank with confidence. One of them has no moments, and the values are for another. DFT often gives a metal weak moments that the real one lacks, so this one's may not be real.", "No state is clearly lower than this one, of those found from eight collinear starts. The list's distances and energies, per magnetic atom, are from rougher runs with fewer k-points, on the structure relaxed from parallel spins. With the two compared states relaxed and with the full k-points, the best other state lies 1.6 meV per magnetic atom higher. Most of the moment lies outside the spheres of the atoms that count as magnetic, so these energies aren't couplings between those atoms' spins. One rougher run, whose opposed spins are slight within the atomic spheres, ended 0.8 meV per magnetic atom below parallel spins, and isn't counted among the other states. The atoms that count as magnetic here are half of the La and all of the Ru."]}}